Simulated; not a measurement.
{"material": "amorphous Mg₀.₆Sc₀.₄O₁.₂ on monolayer MoTe₂", "family": "amorphous insulators on monolayer channels", "design": {"channel": "MoTe2", "host": "Mg", "guest": "Sc", "share": 0.4, "nitrogen": 0}, "what": "one periodic stack of amorphous Mg₀.₆Sc₀.₄O₁.₂ and monolayer MoTe₂, with two interfaces", "formula": "Mg45Mo12Sc30H8O94Te24", "method": "A stack is periodic, with one perfect trigonal prismatic sheet of 12 formula units between the two faces of a film of the insulator. The film was melted and quenched alone by the learned potential PET-MAD, with every mass set to 25 u, and four hydrogens on each face, which extra anions balance (two H₂O in an oxide). Restraints kept it within 21 Å, the anions apart, and each hydrogen on an anion near its face. That potential, with D3's dispersion, laid the sheet on the film and set the stack's height. Then r²SCAN+rVV10 relaxed its atoms for up to about eight steps at Γ, and r²SCAN at one other k-point lined up the sheet and the film's middle by the potentials at their atoms. The insulator's edges are medians over 6 cells of the glass alone, which PET-MAD quenched and r²SCAN relaxed. They are from PBE0 with 1/ε∞ of exact exchange, in one snapshot of PET-MAD's zero-point and 300 K vibrations. The sheet is cut from the 2H crystal, as r²SCAN+rVV10 relaxes that. Its edges are the free sheet's in HSE06, each moved as spin–orbit coupling moves r²SCAN's. The code is our DFT code, but for the crystal, the spin–orbit shifts and the glass's ε∞, which are VASP's.", "check_against_measurements": {"summary": "This method failed its check, against 20 barriers for holes by photoemission on MoS₂ and WS₂ of one or more layers. A change of insulator was 1.31 eV off (root mean square), where 0.5 was allowed and predicting no change gives 1.28. The values were 1.0 eV off, and the worst, one each of TiO₂ and ZnO, 2.5 eV. Three changes of channel on silica were 0.95 eV off, against 0.57. Six conduction edges by internal photoemission were from 0.4 eV too low to 1.4 eV too high. These figures are from before hydrogen was tethered to the anions in the melt. The channel's gap, which the barrier for electrons subtracts, is unchecked, as are the density, the permittivity and the bonds.", "properties": {}}, "caveats": ["The barriers rest on the dipoles of the film's faces, which the potential and the assumed amount of hydrogen set, and the standard errors leave that out. The potential feels no long-range field, and nothing keeps a film unpolarised. So a stack's barriers are for the film's middle, between faces whose own can differ by 2 eV. An insulator that is grown on a sheet may meet it quite differently, and its screening of the sheet's gap isn't included.", "A stack has a gap if r²SCAN gives it over 0.3 eV at its one k-point. The others are averaged in, and the mean is unsound if they are the majority.", "By our own rule, a cell is partly crystallised if its cations' strongest Bragg peak is over half a perfect crystal's. Glassy ones have 0.15 to 0.4 of it, and some lie between.", "The hybrid's gaps of these glasses can miss those of real films by about 2 eV either way. Silica's is 9.9 eV against a measured 8.9 (Afanas'ev and Stesmans, 2000).", "The quick quench leaves defects in some films, such as molecules of water, or silicon with under four anions."], "this_stack": {"electron_barrier_ev": 2.415, "hole_barrier_ev": 2.084, "r2scan_gap_at_one_k_point_ev": 1.49}, "mean_of_all_stacks": {"electron_barrier_ev": 2.677, "hole_barrier_ev": 1.82, "percent_with_a_gap": 100.0}, "partly_crystallised": false, "strongest_bragg_peak_of_the_cations": 0.33, "closest_pair_across_without_hydrogen": {"atoms": "Te–O", "angstrom": 3.01}, "hydrogens_on_no_anion": 0, "oxygens_with_two_or_more_hydrogens": 0, "quench_ps": 15.3, "structure_from_learned_potential": {"lattice_angstrom": [[12.271, 0.0, 0.0], [-6.135, 10.627, 0.0], [0.0, 0.0, 23.665]], "sites_fractional": [["Mo", 0.2283, 0.6988, 0.0685], ["Te", 0.8968, 0.3652, 0.9909], ["Te", 0.8978, 0.3693, 0.1408], ["Mo", 0.3982, 0.0354, 0.0706], ["Te", 0.065, 0.7016, 0.9914], ["Te", 0.0621, 0.7005, 0.1433], ["Mo", 0.2317, 0.1997, 0.0697], ["Te", 0.8987, 0.865, 0.9908], ["Te", 0.897, 0.8665, 0.1439], ["Mo", 0.3986, 0.5323, 0.0683], ["Te", 0.0667, 0.1976, 0.9919], ["Te", 0.0619, 0.1976, 0.1443], ["Mo", 0.5664, 0.8675, 0.0685], ["Te", 0.2277, 0.5311, 0.994], ["Te", 0.2299, 0.5296, 0.1422], ["Mo", 0.5659, 0.3682, 0.0692], ["Te", 0.2329, 0.0339, 0.9934], ["Te", 0.23, 0.0332, 0.1464], ["Mo", 0.7332, 0.6994, 0.0677], ["Te", 0.3977, 0.3648, 0.993], ["Te", 0.3984, 0.3674, 0.1451], ["Mo", 0.8975, 0.0314, 0.067], ["Te", 0.5669, 0.701, 0.9931], ["Te", 0.5659, 0.6999, 0.1442], ["Mo", 0.731, 0.1985, 0.0677], ["Te", 0.3979, 0.8684, 0.9953], ["Te", 0.3972, 0.8647, 0.1434], ["Mo", 0.8972, 0.5353, 0.0664], ["Te", 0.5636, 0.2001, 0.9939], ["Te", 0.5675, 0.2014, 0.1451], ["Mo", 0.0643, 0.8674, 0.0684], ["Te", 0.7297, 0.5319, 0.9906], ["Te", 0.7329, 0.5347, 0.1445], ["Mo", 0.0623, 0.3623, 0.0672], ["Te", 0.7308, 0.0331, 0.9912], ["Te", 0.7322, 0.032, 0.143], ["Mg", 0.6484, 0.2375, 0.485], ["Mg", 0.8301, 0.8202, 0.4402], ["O", 0.9362, 0.4945, 0.85], ["Mg", 0.5356, 0.087, 0.375], ["Sc", 0.331, 0.8849, 0.8384], ["O", 0.1429, 0.4778, 0.8045], ["Mg", 0.9074, 0.4664, 0.7], ["Sc", 0.4002, 0.7592, 0.551], ["O", 0.8689, 0.5353, 0.4104], ["Sc", 0.1365, 0.4859, 0.5517], ["O", 0.4983, 0.1766, 0.3074], ["O", 0.6407, 0.02, 0.6952], ["O", 0.0911, 0.5828, 0.6803], ["O", 0.5131, 0.551, 0.8168], ["Mg", 0.2822, 0.3056, 0.7409], ["Sc", 0.7661, 0.9288, 0.5365], ["O", 0.0778, 0.5329, 0.2563], ["O", 0.7549, 0.1707, 0.8074], ["O", 0.222, 0.6576, 0.3639], ["O", 0.57, 0.747, 0.7195], ["Mg", 0.082, 0.88, 0.823], ["O", 0.1156, 0.7893, 0.4125], ["O", 0.0315, 0.8055, 0.6299], ["O", 0.9945, 0.9713, 0.432], ["O", 0.9018, 0.7452, 0.8474], ["Mg", 0.3149, 0.0663, 0.3151], ["O", 0.6723, 0.8213, 0.4697], ["Mg", 0.3153, 0.4912, 0.8152], ["O", 0.7234, 0.4101, 0.5227], ["Mg", 0.3734, 0.2155, 0.6601], ["Sc", 0.7875, 0.3505, 0.3779], ["Mg", 0.6447, 0.4766, 0.4747], ["O", 0.523, 0.5534, 0.6456], ["Mg", 0.2173, 0.2665, 0.3615], ["Mg", 0.5168, 0.1781, 0.5819], ["Sc", 0.5445, 0.5718, 0.7312], ["O", 0.7512, 0.3762, 0.2972], ["O", 0.2436, 0.1243, 0.725], ["O", 0.9424, 0.3397, 0.7362], ["O", 0.0258, 0.0303, 0.6508], ["O", 0.3896, 0.6266, 0.8776], ["Mg", 0.5108, 0.4407, 0.5847], ["Mg", 0.8434, 0.9692, 0.6615], ["O", 0.8556, 0.092, 0.4926], ["O", 0.155, 0.4097, 0.6244], ["Sc", 0.0511, 0.9466, 0.574], ["Mg", 0.6023, 0.3216, 0.7185], ["Mg", 0.3457, 0.1416, 0.792], ["O", 0.2561, 0.0614, 0.6108], ["O", 0.5492, 0.3231, 0.6245], ["Mg", 0.4537, 0.9928, 0.718], ["O", 0.2589, 0.9988, 0.8404], ["Sc", 0.9693, 0.0125, 0.3527], ["Sc", 0.8693, 0.715, 0.6919], ["Sc", 0.9498, 0.3456, 0.822], ["Mg", 0.5581, 0.6335, 0.4816], ["O", 0.8392, 0.9917, 0.7439], ["Mg", 0.7628, 0.1062, 0.4259], ["O", 0.845, 0.3, 0.4573], ["Sc", 0.8352, 0.568, 0.8151], ["O", 0.026, 0.1946, 0.3905], ["O", 0.9618, 0.6626, 0.5277], ["O", 0.67, 0.6122, 0.4228], ["O", 0.4629, 0.6484, 0.416], ["Mg", 0.7708, 0.1941, 0.7212], ["O", 0.0074, 0.867, 0.7405], ["O", 0.5922, 0.0696, 0.452], ["O", 0.1973, 0.6962, 0.5726], ["O", 0.3183, 0.3202, 0.6135], ["O", 0.7029, 0.8688, 0.8344], ["O", 0.0903, 0.3267, 0.5044], ["Mg", 0.7612, 0.0494, 0.3016], ["Sc", 0.1432, 0.7628, 0.4959], ["O", 0.8166, 0.0753, 0.6032], ["Mg", 0.8493, 0.0664, 0.8254], ["O", 0.8628, 0.7957, 0.354], ["O", 0.9471, 0.4218, 0.5673], ["O", 0.4754, 0.8926, 0.363], ["O", 0.6851, 0.1899, 0.5648], ["O", 0.3259, 0.7962, 0.466], ["O", 0.3523, 0.6579, 0.2703], ["Mg", 0.159, 0.9843, 0.4233], ["O", 0.4354, 0.9359, 0.559], ["Mg", 0.5688, 0.7027, 0.8586], ["O", 0.9217, 0.6082, 0.7415], ["O", 0.7683, 0.9778, 0.3771], ["Mg", 0.914, 0.3951, 0.2743], ["O", 0.4788, 0.0696, 0.6448], ["O", 0.2419, 0.2043, 0.4525], ["Sc", 0.5299, 0.5604, 0.3604], ["Mg", 0.7926, 0.6152, 0.3679], ["Mg", 0.047, 0.6042, 0.3894], ["Mg", 0.1162, 0.1883, 0.8548], ["Sc", 0.035, 0.3482, 0.4224], ["O", 0.6165, 0.3232, 0.4139], ["O", 0.2594, 0.7313, 0.8917], ["O", 0.9911, 0.4255, 0.3534], ["O", 0.2102, 0.3614, 0.2919], ["O", 0.0914, 0.5509, 0.4661], ["O", 0.4532, 0.8843, 0.7804], ["O", 0.3038, 0.9013, 0.2968], ["O", 0.6467, 0.5921, 0.5401], ["O", 0.9797, 0.2216, 0.8602], ["O", 0.6719, 0.3943, 0.8048], ["O", 0.8367, 0.5693, 0.6316], ["Mg", 0.1043, 0.7288, 0.7288], ["Mg", 0.3433, 0.4964, 0.6422], ["Sc", 0.4399, 0.8621, 0.2793], ["O", 0.4248, 0.3617, 0.3614], ["O", 0.448, 0.1708, 0.5074], ["O", 0.8575, 0.9622, 0.2776], ["O", 0.103, 0.122, 0.5483], ["Mg", 0.0391, 0.067, 0.7379], ["Sc", 0.4234, 0.2595, 0.4328], ["Mg", 0.5774, 0.3612, 0.3189], ["O", 0.1538, 0.7654, 0.8046], ["Sc", 0.8449, 0.8387, 0.7984], ["O", 0.5106, 0.0367, 0.8783], ["O", 0.4653, 0.3574, 0.7361], ["Mg", 0.2818, 0.384, 0.4807], ["O", 0.3242, 0.566, 0.5152], ["O", 0.2235, 0.439, 0.4006], ["Mg", 0.6531, 0.1865, 0.2741], ["Sc", 0.8131, 0.6849, 0.5722], ["O", 0.3207, 0.4853, 0.7274], ["O", 0.5998, 0.0052, 0.26], ["O", 0.6592, 0.5555, 0.3097], ["Mg", 0.0383, 0.1303, 0.4723], ["Sc", 0.2911, 0.6181, 0.4358], ["Sc", 0.6101, 0.0219, 0.6114], ["O", 0.2613, 0.8577, 0.6856], ["O", 0.0071, 0.0186, 0.8234], ["O", 0.8817, 0.8529, 0.5299], ["O", 0.7456, 0.3221, 0.6824], ["O", 0.4654, 0.2376, 0.8623], ["Mg", 0.1479, 0.9621, 0.6814], ["Sc", 0.758, 0.7799, 0.2886], ["O", 0.8477, 0.2162, 0.2578], ["O", 0.1096, 0.248, 0.711], ["Sc", 0.2878, 0.8455, 0.3782], ["Sc", 0.1934, 0.5144, 0.3133], ["Mg", 0.0204, 0.6406, 0.6067], ["Mg", 0.5814, 0.7314, 0.6368], ["Sc", 0.8646, 0.2233, 0.5472], ["Sc", 0.1249, 0.4228, 0.7158], ["O", 0.1653, 0.0796, 0.3405], ["O", 0.7403, 0.6697, 0.7535], ["Mg", 0.1195, 0.6124, 0.8425], ["Mg", 0.2718, 0.1349, 0.532], ["Sc", 0.9002, 0.488, 0.4948], ["Mg", 0.4206, 0.9948, 0.4825], ["O", 0.5968, 0.7416, 0.3222], ["Mg", 0.3153, 0.942, 0.611], ["O", 0.7779, 0.7878, 0.636], ["Mg", 0.7362, 0.3856, 0.6068], ["Mg", 0.2593, 0.7032, 0.6563], ["O", 0.3873, 0.6772, 0.6256], ["Sc", 0.6206, 0.8999, 0.7587], ["O", 0.5048, 0.1504, 0.7605], ["Sc", 0.5946, 0.8361, 0.3928], ["O", 0.5965, 0.8548, 0.5778], ["O", 0.7195, 0.1692, 0.3534], ["O", 0.35, 0.0358, 0.4038], ["Sc", 0.1308, 0.2224, 0.6228], ["O", 0.2807, 0.3068, 0.8244], ["Mg", 0.5007, 0.3898, 0.8218], ["O", 0.1836, 0.9413, 0.5107], ["Sc", 0.6101, 0.2027, 0.8287], ["O", 0.4579, 0.412, 0.4864], ["H", 0.1125, 0.5982, 0.2282], ["H", 0.8817, 0.1983, 0.2248], ["H", 0.1989, 0.3259, 0.2547], ["H", 0.4027, 0.6318, 0.2494], ["H", 0.3713, 0.5794, 0.9122], ["H", 0.3183, 0.698, 0.8917], ["H", 0.5644, 0.0006, 0.8813], ["H", 0.4018, 0.178, 0.8873]]}, "structure_after_r2scan": {"lattice_angstrom": [[12.271, 0.0, 0.0], [-6.135, 10.627, 0.0], [0.0, 0.0, 23.665]], "sites_fractional": [["Mo", 0.2534, 0.7001, 0.0679], ["Te", 0.9215, 0.3676, 0.9906], ["Te", 0.9204, 0.3697, 0.1402], ["Mo", 0.4232, 0.0368, 0.0689], ["Te", 0.089, 0.7043, 0.9913], ["Te", 0.0874, 0.7042, 0.1422], ["Mo", 0.2593, 0.2029, 0.0691], ["Te", 0.9248, 0.8691, 0.9901], ["Te", 0.9239, 0.8694, 0.144], ["Mo", 0.4227, 0.535, 0.0691], ["Te", 0.0921, 0.1997, 0.9922], ["Te", 0.0878, 0.1995, 0.1437], ["Mo", 0.5922, 0.8705, 0.0687], ["Te", 0.2518, 0.5318, 0.9945], ["Te", 0.2533, 0.5319, 0.1437], ["Mo", 0.5921, 0.3728, 0.0688], ["Te", 0.2596, 0.0382, 0.9919], ["Te", 0.2574, 0.0366, 0.1455], ["Mo", 0.7606, 0.7021, 0.0672], ["Te", 0.4243, 0.3707, 0.9927], ["Te", 0.4246, 0.3703, 0.1456], ["Mo", 0.9213, 0.0327, 0.0669], ["Te", 0.5917, 0.7026, 0.9936], ["Te", 0.5935, 0.7031, 0.1441], ["Mo", 0.7553, 0.1991, 0.0668], ["Te", 0.4235, 0.8689, 0.994], ["Te", 0.421, 0.8664, 0.1428], ["Mo", 0.9205, 0.5369, 0.0661], ["Te", 0.5896, 0.2043, 0.9926], ["Te", 0.5923, 0.2035, 0.1436], ["Mo", 0.0913, 0.873, 0.0676], ["Te", 0.7554, 0.5352, 0.9897], ["Te", 0.759, 0.5376, 0.1447], ["Mo", 0.0871, 0.365, 0.0675], ["Te", 0.7554, 0.0339, 0.9901], ["Te", 0.7572, 0.0347, 0.1435], ["Mg", 0.6422, 0.2362, 0.4834], ["Mg", 0.8174, 0.8179, 0.4399], ["O", 0.9337, 0.4981, 0.8505], ["Mg", 0.5293, 0.0849, 0.3741], ["Sc", 0.3271, 0.8895, 0.8385], ["O", 0.1402, 0.4797, 0.8066], ["Mg", 0.904, 0.4654, 0.702], ["Sc", 0.3949, 0.7593, 0.5511], ["O", 0.8626, 0.5311, 0.4101], ["Sc", 0.1295, 0.4841, 0.5519], ["O", 0.4926, 0.1714, 0.3053], ["O", 0.6344, 0.0204, 0.6955], ["O", 0.0868, 0.5812, 0.6814], ["O", 0.5126, 0.5521, 0.8198], ["Mg", 0.2804, 0.3084, 0.7406], ["Sc", 0.7562, 0.9259, 0.5369], ["O", 0.0782, 0.5273, 0.2536], ["O", 0.7503, 0.1694, 0.8081], ["O", 0.2147, 0.6551, 0.3639], ["O", 0.5668, 0.7503, 0.7237], ["Mg", 0.0773, 0.8833, 0.8229], ["O", 0.1087, 0.7863, 0.4119], ["O", 0.0249, 0.8053, 0.6293], ["O", 0.985, 0.9672, 0.4317], ["O", 0.8966, 0.7476, 0.8471], ["Mg", 0.308, 0.064, 0.3144], ["O", 0.6576, 0.8173, 0.4712], ["Mg", 0.313, 0.4939, 0.8163], ["O", 0.7161, 0.4079, 0.5217], ["Mg", 0.3695, 0.2103, 0.6614], ["Sc", 0.7816, 0.3471, 0.3763], ["Mg", 0.6357, 0.4745, 0.4747], ["O", 0.5202, 0.56, 0.6497], ["Mg", 0.2059, 0.2593, 0.3596], ["Mg", 0.5127, 0.181, 0.5806], ["Sc", 0.543, 0.575, 0.7343], ["O", 0.7483, 0.3708, 0.2943], ["O", 0.2383, 0.1242, 0.725], ["O", 0.9402, 0.3401, 0.7386], ["O", 0.0202, 0.0309, 0.6506], ["O", 0.3933, 0.6384, 0.8763], ["Mg", 0.5127, 0.4438, 0.5954], ["Mg", 0.8383, 0.971, 0.6615], ["O", 0.8468, 0.0876, 0.4918], ["O", 0.1509, 0.4082, 0.6242], ["Sc", 0.0434, 0.9465, 0.5741], ["Mg", 0.5998, 0.3223, 0.7178], ["Mg", 0.3411, 0.1447, 0.7923], ["O", 0.2486, 0.0622, 0.6101], ["O", 0.5489, 0.3219, 0.6275], ["Mg", 0.4497, 0.995, 0.7177], ["O", 0.2543, 0.0029, 0.8414], ["Sc", 0.9603, 0.005, 0.3515], ["Sc", 0.8644, 0.7157, 0.6909], ["Sc", 0.9491, 0.3488, 0.824], ["Mg", 0.5449, 0.6276, 0.4831], ["O", 0.835, 0.9962, 0.7439], ["Mg", 0.7541, 0.1002, 0.4248], ["O", 0.8384, 0.2974, 0.456], ["Sc", 0.8311, 0.5704, 0.815], ["O", 0.0159, 0.1892, 0.3897], ["O", 0.9536, 0.6602, 0.5273], ["O", 0.6725, 0.6191, 0.4253], ["O", 0.4533, 0.644, 0.4155], ["Mg", 0.7698, 0.1931, 0.7223], ["O", 0.0008, 0.868, 0.7401], ["O", 0.5844, 0.0679, 0.4511], ["O", 0.1889, 0.6919, 0.572], ["O", 0.3198, 0.324, 0.6174], ["O", 0.7017, 0.8737, 0.8355], ["O", 0.0816, 0.3251, 0.5032], ["Mg", 0.7543, 0.0433, 0.3005], ["Sc", 0.1354, 0.76, 0.4957], ["O", 0.8098, 0.0758, 0.6028], ["Mg", 0.8471, 0.0684, 0.8269], ["O", 0.8584, 0.7941, 0.3533], ["O", 0.939, 0.42, 0.5672], ["O", 0.4693, 0.8917, 0.3604], ["O", 0.6796, 0.1903, 0.5637], ["O", 0.3198, 0.7951, 0.4653], ["O", 0.3558, 0.6626, 0.271], ["Mg", 0.1489, 0.9783, 0.4222], ["O", 0.4273, 0.9354, 0.5586], ["Mg", 0.5708, 0.7072, 0.8591], ["O", 0.9169, 0.6089, 0.7411], ["O", 0.7574, 0.9677, 0.3766], ["Mg", 0.9134, 0.3899, 0.2741], ["O", 0.4721, 0.0721, 0.6443], ["O", 0.2345, 0.2024, 0.4509], ["Sc", 0.5227, 0.5485, 0.3664], ["Mg", 0.7901, 0.6158, 0.3698], ["Mg", 0.0405, 0.6012, 0.3895], ["Mg", 0.1141, 0.1899, 0.8547], ["Sc", 0.0266, 0.3439, 0.4211], ["O", 0.6099, 0.32, 0.411], ["O", 0.2581, 0.7366, 0.8927], ["O", 0.985, 0.4246, 0.3532], ["O", 0.1957, 0.3547, 0.2915], ["O", 0.0851, 0.5501, 0.4664], ["O", 0.448, 0.8882, 0.781], ["O", 0.2938, 0.8978, 0.2954], ["O", 0.6304, 0.5809, 0.5421], ["O", 0.9775, 0.2231, 0.8629], ["O", 0.6691, 0.3945, 0.8054], ["O", 0.8283, 0.5689, 0.6309], ["Mg", 0.0993, 0.729, 0.7295], ["Mg", 0.3394, 0.4996, 0.6439], ["Sc", 0.4323, 0.8639, 0.2767], ["O", 0.4148, 0.3517, 0.3552], ["O", 0.4425, 0.1746, 0.5061], ["O", 0.8463, 0.9525, 0.2764], ["O", 0.0983, 0.1234, 0.548], ["Mg", 0.0353, 0.0694, 0.7379], ["Sc", 0.4154, 0.2572, 0.4281], ["Mg", 0.5727, 0.3567, 0.3166], ["O", 0.1495, 0.7682, 0.805], ["Sc", 0.8406, 0.8406, 0.7972], ["O", 0.5066, 0.0381, 0.8786], ["O", 0.4633, 0.3598, 0.7372], ["Mg", 0.2734, 0.3834, 0.476], ["O", 0.3185, 0.565, 0.5152], ["O", 0.2155, 0.4367, 0.3998], ["Mg", 0.6486, 0.1823, 0.273], ["Sc", 0.802, 0.6811, 0.5714], ["O", 0.3167, 0.4875, 0.7291], ["O", 0.5965, 0.0026, 0.2566], ["O", 0.6545, 0.5504, 0.313], ["Mg", 0.0309, 0.1272, 0.4716], ["Sc", 0.2824, 0.6165, 0.4364], ["Sc", 0.6045, 0.0241, 0.6115], ["O", 0.2544, 0.8583, 0.6851], ["O", 0.0034, 0.0204, 0.8233], ["O", 0.8719, 0.8503, 0.53], ["O", 0.7443, 0.3207, 0.6832], ["O", 0.4633, 0.2381, 0.864], ["Mg", 0.1415, 0.9615, 0.6813], ["Sc", 0.7462, 0.7705, 0.29], ["O", 0.8522, 0.212, 0.2586], ["O", 0.1072, 0.2497, 0.7115], ["Sc", 0.2813, 0.8433, 0.3772], ["Sc", 0.1937, 0.5156, 0.3133], ["Mg", 0.0124, 0.6393, 0.6061], ["Mg", 0.5753, 0.7366, 0.6404], ["Sc", 0.8592, 0.2214, 0.5456], ["Sc", 0.1219, 0.4241, 0.7167], ["O", 0.1563, 0.0739, 0.3399], ["O", 0.7371, 0.6701, 0.7537], ["Mg", 0.1171, 0.6159, 0.8433], ["Mg", 0.264, 0.1313, 0.5296], ["Sc", 0.8931, 0.4861, 0.4939], ["Mg", 0.4128, 0.9944, 0.4819], ["O", 0.5835, 0.7277, 0.3229], ["Mg", 0.3097, 0.9442, 0.6109], ["O", 0.7714, 0.7884, 0.636], ["Mg", 0.7369, 0.3827, 0.6063], ["Mg", 0.2518, 0.7038, 0.6554], ["O", 0.3811, 0.6782, 0.6264], ["Sc", 0.6168, 0.905, 0.7609], ["O", 0.4993, 0.1515, 0.7607], ["Sc", 0.5822, 0.8288, 0.3924], ["O", 0.5889, 0.8563, 0.5797], ["O", 0.7129, 0.164, 0.3521], ["O", 0.3431, 0.0338, 0.4026], ["Sc", 0.1306, 0.223, 0.6237], ["O", 0.2792, 0.3082, 0.8246], ["Mg", 0.4961, 0.3891, 0.8228], ["O", 0.1763, 0.9395, 0.5098], ["Sc", 0.6066, 0.2048, 0.8285], ["O", 0.4529, 0.424, 0.4682], ["H", 0.1075, 0.6034, 0.2321], ["H", 0.8964, 0.195, 0.2295], ["H", 0.186, 0.322, 0.2538], ["H", 0.4333, 0.6596, 0.276], ["H", 0.3728, 0.589, 0.9105], ["H", 0.3192, 0.706, 0.8915], ["H", 0.5594, 0.0004, 0.8781], ["H", 0.397, 0.1723, 0.8862]]}, "definitions": "The barrier for holes is the channel's valence edge less the insulator's, and that for electrons is the insulator's conduction edge less the channel's. By our own rule, the glass's valence edge passes over one filled level for every 20 anions, which in oxides usually puts it 0.2 to 0.7 eV under the highest, and with nitrogen can put it further. Its conduction edge passes over up to as many empty levels that are spread over fewer than ten atoms.", "run_times": ["r²SCAN and HSE06 on the channel in our DFT code, 2 runs (3 to 12 atoms): 17 to 235 s each on 16 vCPUs (AMD EPYC, Intel Xeon).", "melt, quench and vibrations of the glass with PET-MAD, 6 runs (121 atoms): 1,260 to 1,463 s each on 4 vCPUs (Intel Xeon).", "r²SCAN relaxation of the glass in our DFT code, 6 runs (121 atoms): 121 to 938 s each on 16 vCPUs (AMD EPYC).", "levels of the glass in our DFT code, once with HSE06 and twice with dielectric-dependent PBE0, 6 runs (121 atoms): 305 to 726 s each on 16 vCPUs (AMD EPYC, Intel Xeon).", "melt and quench of the film with PET-MAD, 16 runs (177 atoms): 2,925 to 3,679 s each on 4 vCPUs (AMD EPYC).", "relaxation of the sheet on the film with PET-MAD and D3, 16 runs (213 atoms): 441 to 1,087 s each on 4 vCPUs (AMD EPYC, Intel Xeon).", "r²SCAN+rVV10 relaxation of the stack in our DFT code, 16 runs (213 atoms): 95 to 365 s each on 16 vCPUs (AMD EPYC, Intel Xeon)."]}